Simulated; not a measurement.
{"formula": "SrFeGa3", "space_group": "Pm-3m", "property": "magnetic ground state among collinear orders", "method": {"name": "r²SCAN", "program": "dft", "known_error": "On metals of V to Ni other than oxides and halides in our tests, it told rightly whether a magnet has a net moment or is an antiferromagnet in 82 of 96, made strong magnets' net moments 14% too large on average, and gave moments to 13 of 22 that have no magnetic order. Its competing phases and elements may have used any of our builds. Put on one zero, their energies agreed within 0.13 meV per atom in nine of ten, but about one magnetic run in fifty ended in another state."}, "notes": ["The moments are spins alone, and a site's is that within a sphere whose radius is about 0.4 of its atom's shortest bond.", "r²SCAN puts the magnetic metals Cr, Fe and Co too low in energy beside many of their compounds, so one that has been made can seem unstable, most of all where that element is among its competing phases.", "Plain r²SCAN's moments in the antiferromagnetic metals that we tested were about right where the measured ones are large, but 1 to 2 μB too high where those are about 2 μB or less. Plain r²SCAN also gives moments, small or large, to many metals that have no magnetic order."], "caution": "Some of these results are doubtful; see the notes after them.", "values": {"magnetic_order": "antiferromagnetic", "kind_of_order_is_decided_in_this_method": true, "net_moment_μB_per_formula_unit": 0.0, "site_moments_μB": {"Fe": [1.89, -1.89]}, "list_of_orders": [{"order": "the ground state's order (spins opposed in all of the Fe–Fe pairs at 4.63 Å)", "energy_meV_per_magnetic_atom": -19.9}, {"order": "parallel spins (1.2 μB on Fe)", "energy_meV_per_magnetic_atom": 0}, {"order": "spins opposed in 2/3 of the Fe–Fe pairs at 4.63 Å", "energy_meV_per_magnetic_atom": 0.6}, {"order": "spins opposed in 1/3 of the Fe–Fe pairs at 4.63 Å", "energy_meV_per_magnetic_atom": 16.8}]}, "structure": {"cell": {"a": 4.655}, "sites": [["Sr", "1a", 0, 0, 0], ["Fe", "1b", 0.5, 0.5, 0.5], ["Ga", "3c", 0, 0.5, 0.5]], "relaxed_in": "r²SCAN", "starting_structure": "a calculated one from the Alexandria database"}, "ground_state": {"method": "r²SCAN", "program": "dft", "energy_above_hull_meV_per_atom": 154}, "notes_on_the_results": {"notes": ["By their coarse meshes of k-points, the list's energies can be several meV off.", "Spins are opposed in all of the Fe–Fe pairs at 4.65 Å and in none at 6.58 Å. The spins form alternating (111) layers, 2.7 Å apart.", "This is the lowest state found from ten collinear starts. The list's distances and energies, per Fe, are from rougher runs with fewer k-points, on the structure relaxed from parallel spins. With the two compared states relaxed and with the full k-points, this state lies 28 meV per Fe below parallel spins. The list leaves out the state without moments, which lies at +150."]}}